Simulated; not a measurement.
{"formula": "Ba3As4P", "space_group": "Pnma", "property": "relaxed structure and formation energy", "method": {"name": "r²SCAN+rVV10", "program": "dft"}, "notes": ["A learned potential took the relaxation's first steps, and DFT finished it. No distortion of lower symmetry was looked for, except any that an order of spins or orbitals brings, so the crystal may be unstable against one.", "The hull is built from a list of measured and predicted phases of these elements, in the same method. Most of those were relaxed by a learned potential and then loosely by DFT, which in a few left the potential's cell as it was.", "The states at the Fermi level are averaged over about 0.1 eV.", "A label such as Ba1 counts that element's sites, in the structure's order.", "The formation energy is relative to bcc Ba, grey As and black P (measured enthalpies usually start from red P or else from white P, which lies higher).", "Our list of phases has no other structure of this formula, so none was compared."], "structure": {"cell": {"a": 8.368, "b": 11.571, "c": 9.919}, "sites": [["Ba", "4c", 0.1339, 0.25, 0.0823], ["Ba", "8d", 0.0289, 0.5484, 0.3142], ["As", "4c", 0.0367, 0.25, 0.4171], ["As", "4c", 0.2118, 0.25, 0.77], ["As", "8d", 0.1332, 0.5396, 0.9781], ["P", "4c", 0.2625, 0.25, 0.5474]], "relaxed_in": "r²SCAN+rVV10", "before_relaxation": {"source": "a calculated one from the Alexandria database", "space_group": "Pnma", "cell": {"a": 8.527, "b": 11.686, "c": 10.068}, "sites": [["Ba", "4c", 0.1343, 0.25, 0.0807], ["Ba", "8d", 0.0304, 0.5495, 0.3124], ["As", "4c", 0.037, 0.25, 0.4162], ["As", "4c", 0.2111, 0.25, 0.7687], ["As", "8d", 0.1326, 0.5415, 0.9775], ["P", "4c", 0.2609, 0.25, 0.546]]}}, "values": {"formation_energy_eV_per_atom": -1.005, "energy_above_hull_meV_per_atom": 92, "cohesive_energy_eV_per_atom": 3.81, "band_gap_eV": 0.0, "states_at_fermi_level_per_eV_per_atom": 0.1, "unenhanced_sommerfeld_coefficient_mJ_per_K2_per_mol_of_atoms": 0.24, "density_g_per_cm3": 5.14, "volume_Å3_per_atom": 30.02, "magnetic_order": "none", "dimensions_of_bonding": 3, "is_polar": false, "nearest_neighbours_Å": {"As–P": 2.25, "As–As": 2.45, "Ba–As": 3.17}, "neighbours": {"Ba1": "7 As at 3.17 to 3.51 Å and 1 P at 3.36 Å", "Ba2": "8 As at 3.19 to 3.90 Å and 1 Ba at 3.88 Å", "As1": "1 P at 2.29 Å and 6 Ba at 3.37 to 3.60 Å", "As2": "1 P at 2.25 Å and 5 Ba (1 at 3.17, 2 at 3.19 and 2 at 3.22 Å)", "As3": "1 As at 2.45 Å, 1 P at 2.68 Å (As–As–P 126°) and 6 Ba at 3.36 to 3.90 Å", "P": "4 As (1 at 2.25, 1 at 2.29 and 2 at 2.68 Å, the nearest two 113° apart) and 1 Ba at 3.36 Å"}, "lowest_mixture_of_other_formulas": [{"formula": "Ba3As4", "space_group": "Fdd2", "share_of_atoms": 0.583, "formation_energy_eV_per_atom": -1.213, "structure_is_by_analogy": true}, {"formula": "BaAs2", "space_group": "Pc", "share_of_atoms": 0.25, "formation_energy_eV_per_atom": -0.992, "structure_is_from": "the Materials Project"}, {"formula": "BaP3", "space_group": "C2/m", "share_of_atoms": 0.167, "formation_energy_eV_per_atom": -0.849, "structure_is_from": "the Materials Project"}], "energy_above_that_mixture_meV_per_atom": 92}, "notes_on_the_results": {"notes": ["No moments survive from a start with parallel spins."], "on_the_method": {"known_error": "On compounds with a large volume per atom in our tests, it missed measured formation enthalpies by 0.06 eV per atom and volumes by 1.7% on average. Its competing phases and elements may have used any of our builds. Put on one zero, their energies agreed within 0.13 meV per atom in nine of ten, but about one magnetic run in fifty ended in another state."}}, "run_times": {"relaxation_and_ground_state": ["The learned potential PET-MAD, first guess at the structure, which DFT may not use (32 atoms): 18 s on 4 vCPUs (AMD EPYC).", "r²SCAN+rVV10 single point, 4 runs (32 atoms): from 11 s (36 k-points, light settings) to 31 s (36 k-points, spin-polarised, light settings) on 16 vCPUs (Intel Xeon), summing to 83 s.", "r²SCAN+rVV10 relaxation, 2 runs (32 atoms): 50 s (54 k-points, 5 steps) and 53 s (24 k-points, 8 steps) on 16 vCPUs (Intel Xeon).", "r²SCAN+rVV10 single point with band energies (32 atoms, 54 k-points, bands at 84 k-points): 1.7 min on 16 vCPUs (Intel Xeon).", "Together these used 78 vCPU-minutes."]}}